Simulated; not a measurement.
{"formula": "Zr2PtZn", "space_group": "P4/mmm", "property": "relaxed structure and formation energy", "method": {"name": "r²SCAN", "program": "dft", "known_error": "On alloys and other crystals with few anions or none in our tests, it missed measured formation enthalpies by 0.05 eV per atom and volumes by 1.5% on average. Its competing phases and elements may have used any of our builds. Put on one zero, their energies agreed within 0.13 meV per atom in nine of ten, but about one magnetic run in fifty ended in another state."}, "notes": ["The values with spin–orbit coupling rest on a further run, with no atom moved. All the others leave it out.", "The hull is built from a list of measured and predicted phases of these elements, in the same method. Most of those were relaxed by a learned potential and then loosely by DFT, which in a few left the potential's cell as it was.", "In our tests the cohesive energies of 22 transition metals missed by 0.4 eV per atom on average, and a compound carries its elements' errors in proportion.", "The states at the Fermi level are averaged over about 0.1 eV.", "The formation energy is relative to ω-Zr (lower in r²SCAN than its usual form), fcc Pt and hcp Zn.", "Our list of phases has no other structure of this formula, so none was compared."], "structure": {"cell": {"a": 3.409, "c": 6.352}, "sites": [["Zr", "2g", 0, 0, 0.2492], ["Pt", "1c", 0.5, 0.5, 0], ["Zn", "1d", 0.5, 0.5, 0.5]], "relaxed_in": "r²SCAN", "before_relaxation": {"source": "a calculated one from the Alexandria database", "space_group": "P4/mmm", "cell": {"a": 3.422, "c": 6.412}, "sites": [["Zr", "2g", 0, 0, 0.249], ["Pt", "1c", 0.5, 0.5, 0], ["Zn", "1d", 0.5, 0.5, 0.5]]}}, "values": {"formation_energy_eV_per_atom": -0.653, "energy_above_hull_meV_per_atom": 111, "cohesive_energy_eV_per_atom": 5.29, "band_gap_eV": 0.0, "states_at_fermi_level_per_eV_per_atom": 0.73, "unenhanced_sommerfeld_coefficient_mJ_per_K2_per_mol_of_atoms": 1.73, "density_g_per_cm3": 9.97, "volume_Å3_per_atom": 18.45, "magnetic_order": "none", "formation_energy_with_spin_orbit_eV_per_atom": -0.649, "band_gap_with_spin_orbit_eV": 0.0, "states_at_fermi_level_with_spin_orbit_per_eV_per_atom": 0.76, "dimensions_of_bonding": 3, "is_polar": false, "nearest_neighbours_Å": {"Zr–Pt": 2.88, "Zr–Zn": 2.89}, "neighbours": {"Zr": "4 Pt at 2.88 Å, 4 Zn at 2.89 Å and 6 Zr (1 at 3.17, 1 at 3.19 and 4 at 3.41 Å)", "Pt": "8 Zr at 2.88 Å and 2 Zn at 3.18 Å", "Zn": "8 Zr at 2.89 Å and 2 Pt at 3.18 Å"}, "shortest_distances_of_other_pairs_Å": {"Pt–Pt": 3.41, "Zn–Zn": 3.41}, "lowest_mixture_of_other_formulas": [{"formula": "ZrPt", "space_group": "Cmcm", "share_of_atoms": 0.5, "formation_energy_eV_per_atom": -1.207, "structure_is_from": "the Materials Project"}, {"formula": "ZrZn", "space_group": "Pm-3m", "share_of_atoms": 0.5, "formation_energy_eV_per_atom": -0.322, "structure_is_from": "the Materials Project"}], "energy_above_that_mixture_meV_per_atom": 111}, "notes_on_the_results": {"notes": ["DFT reaches this structure both by itself and after a learned potential has taken the relaxation's first steps. No distortion of lower symmetry was looked for, except any that an order of spins or orbitals brings, so the crystal may be unstable against one.", "No lower state came from starting with parallel or opposed spins. The first, coarse run had moments, which died in the relaxation."]}, "run_times": {"relaxation_and_ground_state": ["The learned potential PET-MAD, first guess at the structure, which DFT may not use (4 atoms): 10 s on 4 vCPUs (Intel Xeon).", "r²SCAN single point, 11 runs: from 4 s (4 atoms, 128 k-points, spin-polarised) to 16 s (4 atoms, 400 k-points, spin-polarised, light settings) on 4 vCPUs, summing to 1.8 min.", "r²SCAN relaxation, 3 runs (4 atoms): from 11 s (192 k-points, 5 steps) to 22 s (486 k-points, spin-polarised, 6 steps) on 4 vCPUs, summing to 45 s.", "r²SCAN relaxation (4 atoms, 2,744 k-points, 6 steps): 15 s on 16 vCPUs (Intel Xeon).", "r²SCAN single point with band energies (4 atoms, 576 k-points, bands at 269 k-points): 12 s on 4 vCPUs (Intel Xeon).", "r²SCAN single point with density of states (4 atoms, 2,000 k-points): 20 s on 4 vCPUs (Intel Xeon).", "r²SCAN+SOC single point with density of states (4 atoms, 2,000 k-points): 6 s on 16 vCPUs (AMD EPYC).", "Together these used 19 vCPU-minutes."]}}